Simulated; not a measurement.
{"property": "migration barrier, by several methods", "host": "MoS2", "host_structure": "bulk 2H", "defect": "interstitial Zn", "charge": 0, "unpaired_electrons": 0, "definition": "The highest point of the lowest path that was found on which the guest can travel without end in at least one direction, counted from the defect's lowest form (a form is a relaxed local minimum), at a fixed charge and spin. As for diffusion in equilibrium, the path needn't pass through that form, though a guest that starts there has to get out of it first. The guest may take a host atom's site while that atom stays beside it (within 3.3 Å for the lowest form, unless the path has a lower one, and about 4.7 Å on the way, or 0.3 Å more in the larger cell). It leaves out the energy to form the defect, and any trapping at others. That path is r²SCAN's, for travel within the (0 0 1) plane. A rough first look in r²SCAN tried the charges +2 and 0. This one was taken as the lowest of those over part of the gap. It needn't be the stable one at a given Fermi level.", "in_every_method": "The structures are r²SCAN's, in fixed supercells on the host's measured lattice (Physical Review B 65, 092105, 2002), and the other methods' values are at those. A method shares the doubts of those that it builds on. There is no zero-point, thermal or spin–orbit term, and the two functionals have no added dispersion term. The values are for supercells with no spin polarisation, and a state with opposite moments on two parts of the defect can be lower.", "check_against_measurements": "Only the two functionals were set against measurements of anything like this defect. The search can miss a lower form or path, which no later method would mend, and a measured barrier can include trapping or be along a harder direction.", "methods": [{"method": "r²SCAN", "program": "dft", "how": "Plane-wave PAW DFT, on the host's measured lattice (Physical Review B 65, 092105, 2002), with the supercell fixed and all atoms free, but for one far atom in each layer, whose two coordinates along the layer were fixed to keep the layers in register. Forms were relaxed from many starts and joined by climbing-image elastic bands, in r²SCAN at 420 eV, in 72 sites with one mean-value k-point. The search then went on from its low forms and hops in 192 sites with one mean-value k-point. In all it took 65 relaxations and 34 bands in r²SCAN. r²SCAN's barrier is from single points on the deciding structures, at 520 eV with 2×2×2 k-points. Those runs were made earlier, and aren't among the times below.", "known_error": "It missed 10 loosely measured barriers of interstitials, most in nitrides, by 0.43 eV on average (at worst 1.15 too low).", "barrier_eV": 0.96}, {"method": "HSE06", "program": "dft", "how": "r²SCAN's value, plus the change from r²SCAN to HSE06 in self-consistent single points, in 72 sites at 520 eV with one mean-value k-point.", "known_error": "With its own structures it did about as well as r²SCAN on those.", "barrier_eV": 0.94}, {"method": "RPA+ on r²SCAN's orbitals", "program": "dft", "how": "r²SCAN's value, plus the change from r²SCAN to exact exchange with random-phase correlation and a local short-range correction, evaluated once on r²SCAN's orbitals. That is for the whole cell of 72 sites at 500 eV, without the cores' correlation, at the one k-point (½, ½, 0).", "known_error": "It wasn't checked on this sort of defect, and was no nearer than r²SCAN to other guests' measured barriers. Another k-point moved its change by up to 0.24 eV in a test with a small gap, and by 0.03 or less in four others.", "doubts": ["Some of these results are doubtful; see the notes after them."], "barrier_eV": 0.92, "each_run_with_its_scf": ["22.0 minutes on 32 vCPUs, with 23 GiB", "21.4 minutes on 32 vCPUs, with 23 GiB"], "notes_on_the_results": {"doubts": ["r²SCAN's gap at that k-point is only 0.25 eV in one structure, and the RPA is unsure at small gaps."]}}, {"method": "RPA+ on HSE06's orbitals", "program": "dft", "how": "HSE06's value, plus the change from HSE06 to exact exchange with random-phase correlation and a local short-range correction, evaluated once on HSE06's orbitals. That is for the whole cell of 72 sites at 500 eV, without the cores' correlation, at the one k-point (½, ½, 0).", "known_error": "It wasn't checked on this sort of defect, and was no nearer than r²SCAN to other guests' measured barriers. Other k-points moved its change by up to 0.05 eV in five hops in Si and Ge.", "doubts": ["Some of these results are doubtful; see the notes after them."], "barrier_eV": 0.93, "each_run_with_its_scf": ["131.7 minutes on 32 vCPUs, with 29 GiB", "28.3 minutes on 32 vCPUs, with 29 GiB"], "notes_on_the_results": {"doubts": ["The program warned of gap_may_close, as given below."]}}, {"method": "CCSD(T) embedded in RPA+", "program": "dft", "how": "The value in RPA+ on HSE06's orbitals, plus the change when coupled cluster with singles, doubles and perturbative triples replaces it for 58 electrons on and around 1 Zn and 6 S, in the same cell and at the same k-point. It keeps about 8 to 11 virtual natural orbitals for each occupied one, with an MP2 correction for more. The rest of the crystal stays in RPA+.", "known_error": "It wasn't checked on this sort of defect, and was no nearer than r²SCAN to other guests' measured barriers. A larger region or more virtual orbitals moved it by up to 0.03 eV in five simple closed-shell hops.", "doubts": ["Some of these results are doubtful; see the notes after them."], "barrier_eV": 0.95, "each_run_with_its_scf_and_rpa": ["123.8 minutes on 32 vCPUs, with 39 GiB", "83.3 minutes on 32 vCPUs, with 39 GiB"], "notes_on_the_results": {"doubts": ["The program warned of gap_may_close, as given below."]}}], "warnings_in_those_runs": {"gap_may_close": "In an SCF for embedding: The band gap may be spurious or overestimated because this calculation uses exact exchange with too few k-points.", "correlation_precision": "With these settings, the correlated method runs partly below double precision."}, "structures": {"about": "r²SCAN's places in the smaller cell, in Å, of the atoms near the change, at the minimum and then at the saddle, where like atoms are paired by nearness. The saddle needn't lie beside the minimum, so the arrows needn't show a single hop, and an atom's periodic image may be nearer to the guest than the place that is shown. A star marks CCSD(T)'s region.", "unit_cell_ang": [[3.169, 0.0, 0.0], [-1.585, 2.744, 0.0], [0.0, 0.0, 12.324]], "supercell_ang": [[9.507, 5.489, 0.0], [0.0, -10.978, 0.0], [0.0, 0.0, -12.324]], "atoms": ["Zn* 0.00 0.00 0.00 → -1.23 0.72 0.28", "S* -1.60 0.93 -1.59 → -1.62 0.94 -1.82", "S* 0.01 1.83 1.59 → 0.10 1.87 1.64", "S* -1.58 -0.92 1.59 → -1.56 -1.01 1.64", "S* 1.58 0.92 -1.59 → 1.53 0.93 -1.59", "S* 0.00 -1.83 -1.59 → -0.03 -1.80 -1.59", "S* 1.61 -0.92 1.59 → 1.60 -0.92 1.58", "S -3.16 1.83 1.58 → -3.13 1.81 1.57", "Mo -1.58 0.91 3.15 → -1.55 0.89 3.20"]}, "run_times": ["r²SCAN single point, in the DFT code, 2 runs (73 atoms): 11 s each on 16 vCPUs (AMD EPYC).", "HSE06 single point, in the DFT code, 2 runs (73 atoms): 75 to 77 s each on 16 vCPUs (AMD EPYC).", "RPA+ single point on r²SCAN's orbitals, in the DFT code, 2 runs (73 atoms): 1,282 to 1,323 s each on 32 vCPUs (AMD EPYC).", "RPA+ single point on HSE06's orbitals, in the DFT code, 2 runs (73 atoms): 1,699 to 7,902 s each on 32 vCPUs (AMD EPYC, Intel Xeon).", "CCSD(T) within RPA+ single point on HSE06's orbitals, in the DFT code, 2 runs (73 atoms): 5,001 to 7,427 s each on 32 vCPUs (AMD EPYC)."]}